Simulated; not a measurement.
{"formula": "Mg3Cd", "space_group": "P6_3/mmc", "property": "relaxed structure and ground state", "method": {"name": "revPBE", "program": "dft", "in_general": "The crystal is relaxed with density functional theory in a plane-wave PAW code, using revPBE, a GGA functional, with spin. DFT starts from a learned potential's guess (PET-MAD or PET-OMat) where that lies near the starting structure, and from the starting structure too where the guess goes far. A few collinear magnetic orders are tried wherever a moment survives, and the relaxation keeps the starting symmetry unless such an order lowers it. All this is at 0 K, for perfectly ordered crystals, without zero-point energy, spin–orbit coupling, a Hubbard U or long-range dispersion forces."}, "values": {"volume_Å3_per_atom": 22.6, "density_g_per_cm3": 3.4, "formation_energy_eV_per_atom": -0.068, "band_gap_eV": 0.0, "magnetic_order": "none"}, "structure": {"cell": {"a": 6.405, "c": 5.09}, "sites": [["Mg", "6h", 0.832, 0.664, 0.25], ["Cd", "2c", "1/3", "2/3", 0.25]], "relaxed_in": "revPBE", "starting_structure": "a calculated one from the Materials Project", "before_relaxation": {"space_group": "P6_3/mmc", "cell": {"a": 6.3, "c": 4.947}, "sites": [["Mg", "6h", 0.8325, 0.665, 0.25], ["Cd", "2c", "1/3", "2/3", 0.25]]}}, "notes_on_the_results": {"notes": ["Relaxed Mg₃Cd: space group P6_3/mmc, 8 atoms in the primitive cell, 22.60 Å³ per atom, 3.40 g/cm³", "Neighbours: Mg has 4 Cd (2 at 3.14 and 2 at 3.20 Å) and 8 Mg (4 at 3.15, 2 at 3.18 and 2 at 3.23 Å) [anticuboctahedron]. Cd has 12 Mg (6 at 3.14 and 6 at 3.20 Å) [anticuboctahedron].", "Formation energy: −0.068 eV per atom, from hcp Mg (space group P6_3/mmc) and hcp Cd (space group P6_3/mmc).", "Magnetism: no moments survive from a start with parallel spins.", "Band gap (revPBE): none, so it is a metal. The density of states at the Fermi level, averaged over about 0.1 eV, is 0.34 per eV per atom."]}, "run_times": {"this_calculation": ["revPBE single point, 4 runs (8 atoms): from 5 s (252 k-points, light settings) to 8 s (640 k-points) on 4 vCPUs (AMD EPYC), summing to 25 s.", "revPBE relaxation (8 atoms, 288 k-points, 5 steps): 12 s on 4 vCPUs (AMD EPYC).", "revPBE single point with band energies (8 atoms, 288 k-points, bands at 116 k-points): 15 s on 4 vCPUs (AMD EPYC).", "Together these used 3.5 vCPU-minutes."]}}